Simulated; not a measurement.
{"stack_from_the_bottom_up": "Mo-terminated Mo3Si(001) | about 7.5 Cl atoms per nm² | Mo2Si-terminated Mo3Si(001)", "subject": "The electrical resistance and the adhesion of a join that holds foreign atoms, such as an etch, a precursor or the air leaves, as at the floor of a via in a chip's wiring.", "series": ["Conductors on both sides of about 7.5 Cl atoms per nm² (what changes is the conductor)", "About 7.5 foreign atoms per nm² between two crystals of Mo-terminated Mo3Si(001) (what changes is their element)"], "method": {"structure": "Plane-wave PAW r²SCAN in our DFT code, at 0 K, with a smooth cutoff centred on 450 eV and no spin–orbit coupling. The slab has 113 atoms and 72 Å², with vacuum beyond it and a dipole correction. Its crystals share one plane lattice, at which each bulk was relaxed along the normal. Each lead's outer planes keep that bulk's spacing, and the upper ones move as one block. The rest was relaxed with 12 k-points in the plane and 0.2 eV of Gaussian smearing, without spin.", "search": "The learned potentials PET-MAD-XS and PET-MAD proposed forms, in 2,520 relaxations and short anneals. Those varied each crystal's translation and twin, the foreign atoms' places, those of a compound's unlike atoms, and the number of each lead's atoms at its face (by whole formula units), which come from or go to its bulk. The first, independent searches ended 0.00, 0.08, 0.10 and 0.10 J/m² over PET-MAD's lowest, and others went on from their forms, so a lower one may well exist. r²SCAN relaxed 14 forms, and the lowest that kept both leads' crystals whole is given. The faces, their orientation and the repeat were chosen, and the foreign atoms were kept at the join and from forming a gas's molecules, so their loss wasn't tried.", "resistance": "Landauer transmission at zero bias between two semi-infinite perfect crystals, from plane-wave PAW DFT in our DFT code, in r²SCAN, PBEsol and LAK (the meta-GGA of Lebeda, Aschebrock and Kümmel), all on one structure. The junction's potential comes from a slab of 245 atoms, with about 15 Å or more of each crystal, k-points that span 38 Å or more, a Gaussian smearing of 0.1 eV and no search for lower electronic states. Each crystal's potential comes from a bulk run of its own. The plane waves fade out smoothly around 450 eV in r²SCAN, 390 eV in PBEsol and 570 eV in LAK. The conductance per area, G, is averaged over the electrons' energies at 300 K, with the atoms at rest, and is summed over 72 inequivalent k-points in r²SCAN, on a fixed mesh of 14×10. With G₁ and G₂ the perfect crystals' ballistic conductances, the specific resistance is 1/G − (1/G₁ + 1/G₂)/2, a formula that takes the arriving electrons' directions to be randomised. 1 fΩ m² is 10⁻¹⁵ Ω m².", "adhesion": "The work of separation is the least that was found for a cut at the join, with the foreign atoms free to take any place on either face, so a fast crack may need more. The leads' atoms only relax after each such move, though that can rebuild a face. None comes from or goes to the bulk on parting, so the faces keep any vacancies of the join. The potentials relaxed 700 partings, and r²SCAN their best 6. Those came from two independent searches, whose works differed by 0.09 J/m² (6.3%). They tried other places for the foreign atoms only in cuts that ran among them or within about a plane of the nearest, though then from any depth, and only relaxed the other cuts. Each half keeps the stack's plane lattice, and was shaken and relaxed by r²SCAN, with no other search for reconstructions. The energies are single points with 24 k-points and 0.15 eV of smearing, extrapolated to none, each with a search for lower electronic states, which tries other magnetic orders in r²SCAN only. PBEsol and RPBE use r²SCAN's structures, scaled evenly to their own mean volume of the two leads."}, "checks_and_errors": {"resistance": "This method missed its lab check. On sharp joins of 27 pairs of elemental metals, the main method differed from the resistances measured in cold, mostly sputtered multilayers by a factor of 1.8 on average, with 16 too high, and several off by over threefold. A magnet counted by a quarter of the sum of its two spins' resistances. Without the 4 pairs that mix most in those samples the mean factor was 1.6. Where two pairs' measurements differ by over 75%, it ordered them rightly 83% of the time. Through a layer of h-BN it was many orders of magnitude under the one measurement, whose transferred sheet may not have been in clean contact. We found no usable measurement for a conducting liner, a residue or a compound's join. As a second code, SIESTA with TBtrans repeated 88 of our smaller junctions in PBEsol, on the same structures and by the same formula. Of those, 53 had a liner or residue, and 81 were drawn at random. It gave no result on 2 more. It hadn't finished 2 more. Our DFT code's whole resistance differed from SIESTA's by a median 1.9%, and by at most 17%.", "adhesion": "Works of adhesion missed our lab check, on 12 similar pairs, nearly all with Cu. Clean cells at 0 K differed from the measurements, most of which were made hot, by 99% of their size on average (10 too high).", "our_tests_of_these_stacks": "In 12 stacks, longer leads with refined k-points moved the resistance by under 4%, but by 9% through graphene. In eight, denser k-points moved the work by under 1%. The structure is far less sure. Nearly tied forms have differed twofold in resistance. In ten such joins a repeat of 1.6 to 2 times the area, with nearly the same amount, changed the resistance by a median 11% and by up to 33%. It changed the work by a median 11% and by up to 43%, except that the weakest join's doubled. Those changes include any misses of the searches. In 12 drawn at random, a search of twice the effort from another seed ended over 0.01 J/m² lower twice and higher twice, by up to 0.09 J/m² (about 4% of a typical work). ", "limits": "A join with foreign atoms is in the lowest form that was found with the conductors' faces free to rearrange, and not as a process would leave it. Leads of one conductor are aligned or twinned, so their clean join has no ordinary grain boundary and little or no resistance, whereas two conductors' has its own. The repeat is too small for wide islands. Semilocal functionals can make an oxide or a halide conduct too well."}, "layers_in_r²SCAN": {"lower Mo3Si": {"crystal": "A15", "surface_cells": 3, "principal_strains_in_the_plane_percent": [0.0, 0.0], "strain_along_the_normal_percent": 0.0}, "Cl": {"atoms": {"Cl": 5}, "atoms_per_nm2": 7.0, "range_of_their_heights_A": 2.5}, "upper Mo3Si": {"crystal": "A15", "surface_cells": 3, "principal_strains_in_the_plane_percent": [0.0, 0.0], "strain_along_the_normal_percent": 0.0, "least_angle_between_its_closest_rows_and_those_of_the_crystal_below_deg": 0}, "the_conductor's_atoms_at_the_join_beyond_two_perfect_faces": 0}, "resistance": {"by_method": {"r²SCAN": {"specific_resistance_fOhm_m2": 2.31, "conductance_per_fOhm_m2": 0.2816, "perfect_crystal's_ballistic_conductance_per_fOhm_m2": 0.805, "percent_of_channels_reflected": 65.0, "change_in_the_resistance_on_every_other_k_point_percent": -1.8}, "PBEsol": {"specific_resistance_fOhm_m2": 2.23, "conductance_per_fOhm_m2": 0.2871, "perfect_crystal's_ballistic_conductance_per_fOhm_m2": 0.796, "percent_of_channels_reflected": 63.9, "change_in_the_resistance_on_every_other_k_point_percent": -0.6}, "LAK": {"specific_resistance_fOhm_m2": 2.4, "conductance_per_fOhm_m2": 0.2759, "perfect_crystal's_ballistic_conductance_per_fOhm_m2": 0.818, "percent_of_channels_reflected": 66.3, "change_in_the_resistance_on_every_other_k_point_percent": -2.0}}, "range_across_methods_as_percent_of_their_mean": 7.6, "what_it_adds_to_a_via_of_10_by_10_nm_in_r²SCAN_ohm": 23.1}, "adhesion": {"the weakest cut": {"work_of_separation_J_m2": {"r²SCAN": 1.49, "PBEsol": 1.79, "RPBE": 0.93}, "Cl_atoms_on_each_half": {"lower": 3, "upper": 2}, "outer_layers_of_each_relaxed_half_ending_at_its_face": {"lower": "6 Mo + 3 Si / 2 Mo / 3 Mo + 1 Cl + 1 Si / 1 Cl / 1 Cl", "upper": "3 Mo / 4 Mo + 2 Si / 1 Cl / 1 Cl"}, "work_functions_of_the_parted_faces_in_r²SCAN_eV": {"lower half": 4.78, "upper half": 4.74}}}, "other_low_forms": [{"r²SCAN_energy_over_the_given_form_J_m2": 0.144, "r²SCAN_specific_resistance_fOhm_m2": 2.5, "doubts": ["Some of these results are doubtful; see the notes after them."], "notes_on_the_results": {"doubts": ["In r²SCAN: a crystal's potential in the slab strays from its bulk's by over 0.15 eV somewhere, so the slab may be too short."]}}], "with_copper_for_comparison": {"Cu(111) | about 7.5 Cl atoms per nm² | Cu(111)": {"specific_resistance_fOhm_m2": {"r²SCAN": 3.69, "PBEsol": 2.92, "LAK": 4.34}, "work_of_separation_J_m2": {"r²SCAN": 0.26, "PBEsol": 0.26}}}, "bonds_and_charges_in_r²SCAN": {"Cl": {"its_atoms": {"Cl": {"atoms": 5, "mean_bader_charge_e": -0.64}}, "their_neighbours": {"Cl-Si": {"shortest_A": 3.13}, "Cl-Cl": {"shortest_A": 2.95}, "Cl-Mo": {"shortest_A": 2.36, "within_2.96_A": {"for_each_atom": 2.8, "mean_A": 2.5}}}, "the_leads'_atoms_within_its_range_of_heights": {"Mo": {"atoms": 6, "mean_bader_charge_e": 0.31}, "Si": {"atoms": 1, "mean_bader_charge_e": -0.62}}, "the_leads'_atoms_that_it_touches_beyond_that_range": {"Mo": {"atoms": 9, "mean_bader_charge_e": 0.35}}}, "the leads' deeper relaxed planes": {"lower Mo3Si": {"Mo": {"atoms": 15, "mean_bader_charge_e": 0.23}, "Si": {"atoms": 6, "mean_bader_charge_e": -0.57}}, "upper Mo3Si": {"Mo": {"atoms": 15, "mean_bader_charge_e": 0.23}, "Si": {"atoms": 6, "mean_bader_charge_e": -0.59}}}, "net_bader_charge_e_per_nm2": {"Cl": -4.5}}, "notes": ["From the bottom up, the repeat's layers of atoms around the Cl are 3 Mo / 6 Mo + 3 Si / 2 Mo / 3 Cl + 3 Mo + 1 Si / 1 Cl / 4 Mo + 2 Si + 1 Cl / 3 Mo / 6 Mo + 3 Si / 3 Mo, with 1.1, 1.5, 0.9, 0.8, 1.3, 1.0, 1.3 and 1.1 Å between their mean heights. The plane there that the fewest bonds between the leads' atoms cross has 19% as many as in the lower crystal, counting a bond as fading from 2.81 to 3.14 Å.", "In r²SCAN, PBEsol and LAK: a crystal's potential in the slab strays from its bulk's by over 0.15 eV somewhere, so the slab may be too short."], "structure": {"about": "The relaxed slab. Its first 24 atoms and its next 24 are perfect crystal, which the lower and the upper lead continue.", "cell_A": [[6.9069, 0.0, 0.0], [-3.4535, 10.3604, 0.0], [0.0, 0.0, 39.0]], "atoms_A": [["Mo", -2.59, 9.497, 10.163], ["Mo", 4.317, 2.59, 10.163], ["Mo", 0.863, 6.044, 10.163], ["Mo", -0.863, 7.77, 10.163], ["Mo", 6.044, 0.863, 10.163], ["Mo", 2.59, 4.317, 10.163], ["Si", 3.453, 0.0, 10.163], ["Si", 0.0, 3.453, 10.163], ["Si", 3.453, 6.907, 10.163], ["Mo", 1.727, 1.727, 8.942], ["Mo", -1.727, 5.18, 8.942], ["Mo", 1.727, 8.634, 8.942], ["Mo", -0.863, 9.497, 7.721], ["Mo", -0.863, 2.59, 7.721], ["Mo", 2.59, 6.044, 7.721], ["Mo", 4.317, 0.863, 7.721], ["Mo", 0.863, 4.317, 7.721], ["Mo", -2.59, 7.77, 7.721], ["Si", 0.0, 0.0, 7.721], ["Si", 3.453, 3.453, 7.721], ["Si", 0.0, 6.907, 7.721], ["Mo", 1.727, 1.727, 6.5], ["Mo", -1.727, 5.18, 6.5], ["Mo", 1.727, 8.634, 6.5], ["Mo", 3.236, 7.121, 25.474], ["Mo", 3.236, 0.214, 25.474], ["Mo", -0.218, 3.668, 25.474], ["Si", 4.962, 5.394, 26.695], ["Si", 1.509, 8.848, 26.695], ["Si", 1.509, 1.941, 26.695], ["Mo", 4.099, 2.804, 26.695], ["Mo", 0.645, 6.258, 26.695], ["Mo", -2.808, 9.711, 26.695], ["Mo", 2.372, 4.531, 26.695], ["Mo", -1.081, 7.984, 26.695], ["Mo", 5.826, 1.078, 26.695], ["Mo", 3.236, 7.121, 27.916], ["Mo", 3.236, 0.214, 27.916], ["Mo", -0.218, 3.668, 27.916], ["Si", 1.509, 5.394, 29.137], ["Si", -1.945, 8.848, 29.137], ["Si", 4.962, 1.941, 29.137], ["Mo", -1.081, 6.258, 29.137], ["Mo", 2.372, 9.711, 29.137], ["Mo", 2.372, 2.804, 29.137], ["Mo", 4.099, 4.531, 29.137], ["Mo", 0.645, 7.984, 29.137], ["Mo", 0.645, 1.078, 29.137], ["Mo", 1.716, 1.752, 16.477], ["Mo", -1.71, 5.221, 16.419], ["Mo", -0.833, 2.677, 17.471], ["Mo", -2.565, 9.539, 14.983], ["Mo", 4.336, 2.592, 14.98], ["Mo", 0.872, 6.021, 14.89], ["Mo", -0.911, 7.77, 14.86], ["Mo", 6.053, 0.877, 15.03], ["Mo", 2.594, 4.349, 14.987], ["Si", 3.475, 0.024, 14.989], ["Si", 0.017, 3.433, 15.075], ["Si", 3.452, 6.9, 14.928], ["Mo", 1.739, 1.748, 13.903], ["Mo", 5.157, 5.143, 13.88], ["Mo", 1.745, 8.645, 13.973], ["Mo", -0.879, 9.509, 12.588], ["Mo", -0.861, 2.586, 12.612], ["Mo", 2.583, 6.034, 12.568], ["Mo", 4.308, 0.867, 12.606], ["Mo", 0.845, 4.308, 12.588], ["Mo", -2.587, 7.76, 12.565], ["Si", 0.0, -0.005, 12.61], ["Si", 3.445, 3.461, 12.583], ["Si", 0.005, 6.922, 12.577], ["Mo", 1.727, 1.726, 11.429], ["Mo", -1.72, 5.182, 11.411], ["Mo", 1.73, 8.643, 11.484], ["Si", 1.535, 5.284, 19.603], ["Si", 3.481, 3.469, 17.206], ["Si", 4.918, 1.889, 19.61], ["Mo", 2.191, 9.661, 19.643], ["Mo", 2.39, 2.771, 19.369], ["Mo", 4.208, 4.565, 19.409], ["Mo", 4.197, 0.896, 17.397], ["Mo", 3.147, 7.07, 20.588], ["Mo", 3.215, 0.187, 20.534], ["Mo", -0.264, 3.632, 20.391], ["Si", 4.998, 5.397, 21.747], ["Si", 1.532, 8.816, 21.91], ["Si", 1.484, 1.926, 21.736], ["Mo", 4.097, 2.808, 21.873], ["Mo", 0.666, 6.239, 21.871], ["Mo", -2.831, 9.689, 21.832], ["Mo", 2.365, 4.492, 21.887], ["Mo", -1.104, 8.009, 21.881], ["Mo", 5.819, 1.08, 21.91], ["Mo", 3.262, 7.096, 22.981], ["Mo", 3.224, 0.237, 22.976], ["Mo", -0.227, 3.658, 22.938], ["Si", 1.491, 5.394, 24.275], ["Si", -1.939, 8.855, 24.285], ["Si", 4.963, 1.951, 24.297], ["Mo", -1.095, 6.249, 24.246], ["Mo", 2.377, 9.705, 24.264], ["Mo", 2.364, 2.799, 24.249], ["Mo", 4.101, 4.541, 24.242], ["Mo", 0.645, 7.985, 24.274], ["Mo", 0.662, 1.089, 24.249], ["Cl", 4.111, 6.699, 18.183], ["Cl", -0.485, 8.293, 19.57], ["Cl", -1.96, 9.922, 17.545], ["Cl", 0.058, 6.808, 17.071], ["Cl", 1.895, 9.095, 17.367], ["Mo", 0.523, 0.939, 19.427], ["Mo", 0.981, 4.505, 17.323]]}, "run_times": ["r²SCAN relaxation of a bulk crystal, in our DFT code (8 atoms): 9 s on 16 vCPUs (Intel Xeon).", "r²SCAN relaxation of the bulk crystals on their common plane lattice, in our DFT code (8 atoms): 8 s on 16 vCPUs (AMD EPYC).", "search for the stack's forms with the learned potentials PET-MAD-XS and PET-MAD, 7 runs (113 atoms): 1,461 to 5,901 s each on 16 vCPUs (AMD EPYC, Intel Xeon).", "r²SCAN relaxation of the stack, in our DFT code, 14 runs (113 to 125 atoms): 1,057 to 2,261 s each on 16 vCPUs (Intel Xeon).", "r²SCAN single point of a strained bulk crystal, in our DFT code (8 atoms): 57 s on 16 vCPUs (Intel Xeon).", "r²SCAN single point, in our DFT code, 2 runs (113 atoms): 64 to 73 s each on one H100.", "search for the weakest cut with the learned potentials PET-MAD-XS and PET-MAD, 2 runs (113 atoms): 330 to 385 s each on 16 vCPUs (AMD EPYC).", "r²SCAN relaxation of one of the parted halves, in our DFT code, 12 runs (55 to 58 atoms): 72 to 1,114 s each on 16 vCPUs (AMD EPYC, Intel Xeon, Intel Xeon Platinum 8375C).", "r²SCAN single point, in our DFT code, 2 runs (56 to 57 atoms): 680 to 833 s each on 16 vCPUs (AMD EPYC).", "PBEsol relaxation of a bulk crystal, in our DFT code (8 atoms): 16 s on 16 vCPUs (Intel Xeon).", "PBEsol single point, in our DFT code, 2 runs (56 to 57 atoms): 434 to 1,998 s each on 16 vCPUs (Intel Xeon).", "RPBE relaxation of a bulk crystal, in our DFT code (8 atoms): 31 s on 16 vCPUs (Intel Xeon).", "RPBE single point, in our DFT code, 2 runs (56 to 57 atoms): 400 to 642 s each on 16 vCPUs (Intel Xeon).", "PBEsol single point, in our DFT code (113 atoms): 30 s on one H100.", "RPBE single point, in our DFT code (113 atoms): 38 s on one H100.", "r²SCAN transmission in our DFT code, 2 runs (245 atoms): 105 to 145 s each on one H100.", "PBEsol transmission in our DFT code (245 atoms): 90 s on one H100.", "LAK transmission in our DFT code (245 atoms): 148 s on one H100."]}